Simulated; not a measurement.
{"formula": "K2Cu2CrTe4", "space_group": "C2/m", "property": "band gap", "method": {"name": "HSE06, without phonons or spin–orbit coupling", "program": "dft", "known_error": "In our tests HSE06 left no gap in two magnets that are measured to have one of about 1 eV or more."}, "notes": ["The calculation keeps the crystal's symmetry, so it could miss a gap that needs orbitals or charges to order, or atoms to pair.", "The remaining notes are on the crystal's structure and ground state.", "r²SCAN+rVV10 can give a metal moments that are too large, or that the real one lacks, and can choose the wrong order."], "caution": "The crystal's structure or ground state is in some doubt; see the notes after the results.", "values": {"band_gap_eV": 0.0}, "structure": {"cell": {"a": 15.423, "b": 4.052, "c": 8.172, "beta": 110.09}, "sites": [["K", "4i", 0.1307, 0, 0.5636], ["Cu", "4i", 0.3057, 0, 0.0131], ["Cr", "2a", 0, 0, 0], ["Te", "4i", 0.1907, 0, 0.1833], ["Te", "4i", 0.4807, 0, 0.2163]], "relaxed_in": "r²SCAN+rVV10", "starting_structure": "a calculated one from the Alexandria database"}, "ground_state": {"method": "r²SCAN+rVV10", "program": "dft", "energy_above_hull_meV_per_atom": 5, "band_gap_eV": 0.0, "band_gap_with_spin_orbit_eV": 0.0, "magnetic_order": "antiferromagnetic", "kind_of_order_is_decided_in_this_method": false}, "notes_on_the_results": {"notes": ["The remaining notes are on the crystal's structure and ground state.", "The magnetic order is undecided, since the lowest states are too close to rank with confidence."]}, "run_times": {"this_property": ["HSE06 single point with band energies, 2 runs (18 atoms, 40 k-points, bands at 6 k-points, spin-polarised): 76 s to 1.7 min each on 32 vCPUs (Intel Xeon).", "PBEsol+U single point, 6 runs (18 atoms, 12 k-points, spin-polarised): 18 to 29 s each on 4 vCPUs (Intel Xeon), summing to 2.4 min.", "PBEsol+U search for the lowest filling of the orbitals (18 atoms, 12 k-points, spin-polarised, light settings): 23 s on 4 vCPUs (Intel Xeon).", "Together these used 1.8 vCPU-hours."]}}